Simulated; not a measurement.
{"formula": "Fe6Zn2C", "space_group": "P4/mmm", "property": "magnetic moments under pressure", "method": {"name": "r²SCAN, from cells of slightly less and more volume with the shape and atoms relaxed, at 0 K", "program": "dft", "known_error": "In our tests of r²SCAN on three strongly magnetic metals, the net moment's fall with pressure was within 12% of the measured one in two of them, but three times too small in YFe₂, and in 29 crystals whose d ln m/d ln V was 1 or more, another meta-GGA found no magnetic order in half, and typically differed by a factor of two in the rest."}, "notes": ["The remaining notes are on the crystal's structure and ground state.", "r²SCAN puts the magnetic metals Cr, Fe and Co too low in energy beside many of their compounds, so one that has been made can seem unstable, most of all where that element is among its competing phases.", "r²SCAN can give a metal moments that are too large, or that the real one lacks, and can choose the wrong order."], "structure": {"cell": {"a": 3.878, "c": 6.86}, "sites": [["Fe", "2e", 0, 0.5, 0.5], ["Fe", "2f", 0, 0.5, 0], ["Fe", "2g", 0, 0, 0.2787], ["Zn", "2h", 0.5, 0.5, 0.2532], ["C", "1a", 0, 0, 0]], "relaxed_in": "r²SCAN", "starting_structure": "a calculated one, made by putting other elements into a structure from the Materials Project or the Crystallography Open Database and relaxing it with the learned potential PET-OMat"}, "values": {"log_moment_slope_with_log_volume": 0.95, "hydrostatic_bulk_modulus_GPa": 152}, "ground_state": {"method": "r²SCAN", "program": "dft", "energy_above_hull_meV_per_atom": 87, "magnetic_order": "ferromagnetic"}, "notes_on_the_results": {"notes": ["With 2% less and more volume (steps of 0.02 in ln V), and the shape and atoms relaxed, in the same magnetic order, the pressure changes by +3.25 and −2.83 GPa, which is a bulk modulus of 152 GPa. Each 1% of volume changes a by 0.32% and c by 0.36%.", "The integral of the spin density's size, which is 1.90 μB per atom, changes by −1.83% when squeezed and by +1.96% when stretched, so d ln m/d ln V is 0.95. The net moment changes by −0.261 and +0.303 μB per formula unit."]}, "run_times": {"this_property": ["r²SCAN relaxation in a fixed cell, 7 runs (9 atoms, 810 k-points, spin-polarised): from 9 s (3 steps) to 39 s (4 steps) on 16 vCPUs, summing to 2.3 min."]}}